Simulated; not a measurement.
{"property": "core-level binding energies and their shifts (XPS)", "surface": "fluorinated monoclinic HfO₂(-111), with 18.3 F per nm²", "species": "NMe3 (trimethylamine), adsorbed whole. Its N is bonded to 1 Hf of the surface. Within the slab 5 Hf–F bonds opened and 5 Hf–F bonds formed.", "structure_from": "r²SCAN+rVV10 in our DFT code relaxed it, after a search with a learned potential. It's the lowest structure found in which the adsorbate stays whole, and its reactions, which may lead lower, weren't searched for. In that functional it lies at -1.17 eV from the clean slab and the free adsorbate.", "series": ["Core levels after adsorption of ammonia and the methylamines on fluorinated monoclinic HfO₂(-111), with 18.3 F per nm², changing the number of methyl groups", "Core levels after adsorption of NMe3 on monoclinic HfO₂(-111), changing how the surface is ended"], "slab": "The slab was cut from the bulk crystal, with 3 trilayers, of which the lowest is held. Some of the top layer's O were each exchanged for two F, at places that were sought with the learned potential PET-MAD and ranked in r²SCAN+rVV10. That layer is an oxyfluoride, with about a quarter of the F below the surface. Its back has the same ending, which is held too. Here its cell has 48 F, 36 Hf, 48 O, 3 C, N and 9 H in all, on 1.31 nm², which makes 0.76 of the added species per nm². The clean face is metastable, as a rearranged form of a slab of 132 atoms lies about 2.0 eV lower in r²SCAN+rVV10.", "definition": "A binding energy is the energy that takes one electron out of that atom's core shell, with the other electrons relaxed and the nuclei held, as in the main line of an X-ray photoelectron spectrum (XPS). It counts from the clean face's vacuum level, with the substrate's own lines held where they are on the clean face, as spectra are aligned in practice. A measured spectrum counts from the sample's Fermi level, and so lies several eV lower, so it's the distances between the lines here, the substrate's included, that compare with one. A shift is this line less the other, so that a positive one is a higher binding energy. Its initial-state part is the change in the depth of the shell's Kohn–Sham level without a hole, and its final-state part is the rest, which is negative where the hole is better screened. Satellites, multiplets and vibrations are left out.", "method": "Plane-wave PAW DFT in VASP 6.6.1, in r²SCAN, HSE06 and PBEsol, all on that one structure, with a cutoff of 450 eV, real-space projectors, Gaussian smearing of 0.05 eV, the Γ point, and the Coulomb kernel cut off across the vacuum. The PAW files are F, Hf_sv_GW, O, C, N_GW and H. Each energy is the difference of two self-consistent total energies, with and without the hole (ΔSCF). The hole is spherical and has no spin, and the rest of the core is frozen. The runs have no spin. The electron leaves the slab. Our own classical correction turns the thin slab, with a hole in every cell, into a thick solid with one hole. It treats the hole as a charge in a layered dielectric (after Komsa and Pasquarello, Phys. Rev. Lett. 110, 095505, 2013), whose permittivity is the slab's own answer to a field in r²SCAN. With a hole the bands' fillings are held, with few or no empty bands, so VASP's warnings of too few bands and of their order are expected. The energy is minimised until a step gains under 3 meV, or for at most 16 steps (twice, if those still gain over 30), in PBEsol from the ground state's orbitals, and then in each other functional from the last one's. That aims at the state which grows out of the ground state, though where the hole pulls an empty level down, electrons can drift into it. Charges are Bader's, from critic2, and count the hole's own. They're only a rough guide to a shift, since a hole makes its atom's basin swell, and the border between two atoms of one element moves easily. So a species' gain of Bader electrons overstates what the hole draws from the slab, most of all where its atom is bonded to the surface. A bond here is a distance within about 0.4 Å of the sum of two covalent radii.", "scale": "The calculation gives only differences, so each functional is made to match one measured line of each element, which no shift depends on: N 1s at 405.52 eV in NH3 gas (as given by Jana and Herbert, 2023); C 1s at 290.84 eV in CH4 gas (as given by Wang and Chong, 2025); Hf 4f7/2 at 14.2 eV from the Fermi level in hafnium (as given by the X-Ray Data Booklet), with HSE06 made to match r²SCAN on HfCl4 gas instead; F 1s at 694.31 eV in HF gas (as given by Beach, 1985); O 1s at 539.9 eV in H2O gas (as given by Ozaki et al., 2016). ", "known_errors": "Our lab check was on OH, water and small molecules on oxides, half of them on TiO₂. r²SCAN missed 14 measured shifts between two lines of one element in one sample by 0.30 eV on average, or 11% of their mean size (HSE06 by 0.31 eV and PBEsol by 0.29 eV), and by 1.1 at most, and had the right sign in 14 of the 14 of 0.2 eV or more. It missed 4 distances between lines of unlike elements by 0.34 eV on average, or 0.16% (HSE06 by 0.26 eV and PBEsol by 0.53 eV), and by 0.5 at most. That met our own marks. It had no case like this one, with such a species on this sort of substrate, so these values' errors may be larger. A transition metal's own line in a compound is less sure: r²SCAN missed 6 measured shifts of Ti, Cr, Fe and Co between gases by 0.45 eV on average, or 18% (HSE06 by 0.30 eV). The scale of Hf is set in a metallic crystal, and carries over to other materials less well. On such scales r²SCAN's binding energies of gases were off from measurements by -0.1 to +0.1 eV for Sn, -1.2 to -0.3 eV for Ti, -1.1 to -0.3 eV for Cr, +0.3 to +0.4 eV for Fe and +0.2 to +0.9 eV for Co (at most 0.3%), and no other element was tested. A distance between such a line and another element's has that error too, and shifts between like compounds should be surer. On the molecules by which we chose the PAW files, r²SCAN's shifts differed on average from those of all-electron PySCF, whose whole core relaxes, by 0.04 eV for N (1%; 8 molecules; 0.02 eV in the final-state part alone), 0.05 eV for C (1%; 10 molecules; 0.03 eV in the final-state part alone), 0.04 eV for Hf (2%; 3 molecules; 0.25 eV in the final-state part alone), 0.03 eV for F (3%; 8 molecules; 0.01 eV in the final-state part alone) and 0.03 eV for O (2%; 8 molecules; 0.05 eV in the final-state part alone). In tests on a few insulators and semiconductors, a line moved by 0.03 eV on average and 0.16 at most with the holes twice as far apart, at the same coverage (21 holes, in PBEsol); by 0.03 eV on average and 0.10 at most with a thicker slab (9 holes, in PBEsol); by 0.01 eV on average and 0.08 at most with a finer k-mesh (15 holes, in PBEsol); by 0.03 eV on average and 0.13 at most with a cutoff of 600 eV and exact projectors (9 holes, in r²SCAN). Between our thin slabs of one compound, the distance of the substrate's own lines from each other varies by up to about 0.4 eV (0.7 in SrTiO₃). No shift of a surface species from a free molecule was checked against measurements, and such a one also has the error of the face's vacuum level. The lines are for this coverage, and include the field of the species in the other cells. In three PBEsol tests outside metals, a quarter of the coverage moved a line by 0.14 to 0.37 eV, or 14 to 27% of the species' change to the vacuum level. A line also depends on its structure: bonds 0.02 Å shorter moved one molecule's Hf 4f by 0.22 eV.", "not_calculated": "The lines of 3 further sorts of atom in or beside the species.", "substrate": {"about": "Its own lines are of a hole on one atom near the clean slab's middle, which is only 5 Å under its outermost atoms, moved by their initial-state shifts to the mean of that element's atoms there.", "binding_energy_eV": {"Hf 4f7/2": {"r²SCAN": 23.8, "HSE06": 23.9, "PBEsol": 23.3}, "O 1s": {"r²SCAN": 537.84, "HSE06": 537.95, "PBEsol": 537.83}}, "standard_deviation_of_those_atoms'_levels_in_r²SCAN_eV": {"Hf": 0.08, "O": 0.21}, "electronic_permittivity_in_the_slab's_middle_in_r²SCAN": 4.4, "change_of_the_vacuum_level_from_the_clean_face's_in_r²SCAN_eV": -0.94}, "lines": [{"line": "N 1s", "atom": "N1", "which_is": "N in NMe3, bonded to 3 C, and to Hf of the surface", "atoms_like_it_with_itself": 1, "bond_lengths_ang": {"C": [1.49, 1.49, 1.49], "surface Hf": [2.44]}, "height_over_the_clean_face's_outermost_heavy_atom_ang": 0.6, "binding_energy_eV": {"r²SCAN": 406.67, "HSE06": 406.8, "PBEsol": 406.75}, "shifts": [{"from": "free NMe3's N bonded to 3 C", "eV": {"r²SCAN": 1.92, "HSE06": 2.01, "PBEsol": 1.84}, "initial-state_part_in_r²SCAN_eV": 3.51, "final-state_part_in_r²SCAN_eV": -1.59}], "in_r²SCAN": {"bader_charge_without_and_with_the_hole_e": [-1.18, -1.15], "species'_gain_of_bader_electrons_with_the_hole": 0.17, "correction_for_the_hole's_images_already_included_eV": 2.72}}, {"line": "C 1s", "atom": "C2", "which_is": "C in NMe3, bonded to 3 H and N", "atoms_like_it_with_itself": 3, "bond_lengths_ang": {"H": [1.08, 1.09, 1.09], "N": [1.49]}, "height_over_the_clean_face's_outermost_heavy_atom_ang": 1.2, "binding_energy_eV": {"r²SCAN": 292.05, "HSE06": 292.12, "PBEsol": 291.97}, "shifts": [{"from": "free NMe3's C bonded to 3 H and N", "eV": {"r²SCAN": 0.78, "HSE06": 0.84, "PBEsol": 0.69}, "initial-state_part_in_r²SCAN_eV": 1.94, "final-state_part_in_r²SCAN_eV": -1.16}], "in_r²SCAN": {"bader_charge_without_and_with_the_hole_e": [0.27, -0.81], "species'_gain_of_bader_electrons_with_the_hole": 0.11, "range_of_the_like_atoms'_initial-state_shifts_from_this_one_eV": [-0.13, 0.03], "correction_for_the_hole's_images_already_included_eV": 2.78}}, {"line": "Hf 4f7/2", "atom": "Hf3", "which_is": "surface Hf bonded to 3 O and 4 F, and to N of the species", "atoms_like_it_with_itself": 1, "bond_lengths_ang": {"O": [1.98, 2.09, 2.14], "F": [2.12, 2.19, 2.21, 2.33], "species N": [2.44]}, "height_over_the_clean_face's_outermost_heavy_atom_ang": -1.8, "binding_energy_eV": {"r²SCAN": 24.87, "HSE06": 25.01, "PBEsol": 24.33}, "shifts": [{"from": "the substrate's own line", "eV": {"r²SCAN": 1.07, "HSE06": 1.11, "PBEsol": 1.03}, "initial-state_part_in_r²SCAN_eV": 0.96, "final-state_part_in_r²SCAN_eV": 0.11}], "in_r²SCAN": {"bader_charge_without_and_with_the_hole_e": [2.71, 2.83], "correction_for_the_hole's_images_already_included_eV": 2.38}}, {"line": "F 1s", "atom": "F4", "which_is": "surface F bonded to 3 Hf", "atoms_like_it_with_itself": 2, "bond_lengths_ang": {"Hf": [2.13, 2.22, 2.49]}, "height_over_the_clean_face's_outermost_heavy_atom_ang": -3.6, "binding_energy_eV": {"r²SCAN": 692.84, "HSE06": 692.86, "PBEsol": 692.63}, "in_r²SCAN": {"bader_charge_without_and_with_the_hole_e": [-0.78, -0.06], "range_of_the_like_atoms'_initial-state_shifts_from_this_one_eV": [0.0, 0.28], "correction_for_the_hole's_images_already_included_eV": 2.23}}, {"line": "Hf 4f7/2", "atom": "Hf5", "which_is": "surface Hf bonded to 7 O and F", "atoms_like_it_with_itself": 1, "bond_lengths_ang": {"O": "2.05 to 2.21", "F": [2.49]}, "height_over_the_clean_face's_outermost_heavy_atom_ang": -5.5, "binding_energy_eV": {"r²SCAN": 23.91, "HSE06": 24.02, "PBEsol": 23.39}, "shifts": [{"from": "the substrate's own line", "eV": {"r²SCAN": 0.11, "HSE06": 0.12, "PBEsol": 0.09}, "initial-state_part_in_r²SCAN_eV": 0.16, "final-state_part_in_r²SCAN_eV": -0.05}], "in_r²SCAN": {"bader_charge_without_and_with_the_hole_e": [2.67, 2.82], "correction_for_the_hole's_images_already_included_eV": 2.16}}, {"line": "Hf 4f7/2", "atom": "Hf6", "which_is": "surface Hf bonded to 4 F and 4 O", "atoms_like_it_with_itself": 4, "bond_lengths_ang": {"F": [1.9, 2.07, 2.21, 2.26], "O": [2.1, 2.13, 2.23, 2.36]}, "height_over_the_clean_face's_outermost_heavy_atom_ang": -2.3, "binding_energy_eV": {"r²SCAN": 24.8, "HSE06": 24.91, "PBEsol": 24.24}, "shifts": [{"from": "the substrate's own line", "eV": {"r²SCAN": 1.0, "HSE06": 1.01, "PBEsol": 0.94}, "initial-state_part_in_r²SCAN_eV": 0.66, "final-state_part_in_r²SCAN_eV": 0.34}], "in_r²SCAN": {"bader_charge_without_and_with_the_hole_e": [2.73, 2.92], "range_of_the_like_atoms'_initial-state_shifts_from_this_one_eV": [-0.03, 0.21], "correction_for_the_hole's_images_already_included_eV": 2.3}}], "agreement_of_the_functionals": {"shifts_whose_sign_they_agree_on": 4, "shifts_whose_sign_they_disagree_on": 0, "other_shifts_within_0.1_eV_of_zero_in_one_or_more": 1, "their_mean_span": "0.10 eV, or 10% of the shifts' mean size"}, "clean_face's_top_atoms'_binding_energies_in_r²SCAN_eV": ["F bonded to Hf, 0.0 Å deep: 690.96", "Hf bonded to 5 F and 3 O, 1.8 Å deep: 24.59", "F bonded to 2 Hf, 0.9 Å deep: 692.22", "F bonded to 3 Hf, 1.4 Å deep: 693.89", "Hf bonded to 5 F and 4 O, 2.1 Å deep: 25.17", "Hf bonded to 3 O and 4 F, 2.2 Å deep: 24.73", "Hf bonded to 3 F and 4 O, 2.7 Å deep: 24.60"], "structure": {"about": "In Å, with z along the outward normal. The atoms with lines are numbered, and the rest of the species and the slab's nearest atoms follow.", "cell_ang": [[11.87, 0.0, 0.0], [-4.945, 11.033, 0.0], [0.0, 0.0, 24.0]], "atoms": ["N1 0.00 0.00 0.00", "C2 -0.96 0.98 0.58", "Hf3 -0.04 -0.27 -2.43", "F4 1.17 -3.09 -4.21", "Hf5 1.07 -1.47 -6.10", "Hf6 -2.82 -1.81 -2.89", "C -0.36 -1.35 0.52", "C 1.32 0.36 0.58", "H -1.37 -1.63 0.19", "H 0.35 -2.09 0.17", "H -0.34 -1.33 1.61", "H -0.66 1.99 0.31", "H -0.93 0.89 1.67", "H -1.97 0.78 0.24", "H 2.08 -0.36 0.29", "H 1.23 0.36 1.67", "H 1.61 1.35 0.24", "F -3.12 -2.72 -1.25", "O -0.76 -2.11 -2.60", "O -0.85 -2.11 -5.82", "F -2.21 -0.31 -1.59", "O 1.16 -0.70 -4.09", "O -0.05 0.31 -6.28", "F 1.69 -1.27 -1.71", "O -2.39 -3.79 -3.52", "Hf 2.73 -1.93 -3.35", "O -1.61 -0.03 -3.87", "O 0.70 -1.72 -8.23", "F -0.99 1.67 -2.10", "O 1.61 -3.52 -6.66", "O 3.12 -1.89 -5.42", "O 2.38 0.11 -6.93", "F -4.97 -2.32 -2.97", "F 1.37 1.41 -2.65", "Hf -0.28 -4.03 -2.81", "O -3.24 -1.86 -5.08", "F -4.09 0.02 -3.31", "F 1.81 -3.80 -2.16", "F 1.07 3.32 -1.02", "F 3.45 0.90 -1.25", "F -0.32 -4.17 -0.91"]}, "run_times": ["the ground state of a slab in VASP, in PBEsol and then r²SCAN and then HSE06, with its answer to a field (145 atoms): 3,207 s on 16 vCPUs (Intel Xeon).", "a core hole of a slab in VASP, in PBEsol and then r²SCAN and then HSE06, 6 runs (145 atoms): 2,774 to 3,756 s each on 16 vCPUs (AMD EPYC, Intel Xeon)."]}